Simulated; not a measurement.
{"formula": "LaNi2PN", "space_group": "Cmcm", "property": "optical response and colour of a metal", "method": {"name": "r²SCAN", "program": "dft", "known_error": "In our tests on 21 metals, its reflectance near 633 nm missed the measured one by 4 percentage points in the median, but by 19 to 28 in copper, TiN and AuAl₂, and in an earlier test by 38 in VN."}, "notes": ["The spectrum is that of independent particles, without local fields or spin–orbit coupling. The free electrons' damping isn't calculated, but taken as 0.1 eV. The transitions between bands are smeared by 0.1 eV, and their lifetimes, which would smooth peaks and dips, are left out.", "A reflectance is a flat surface's at normal incidence, and the colour is that of its mirror reflection in daylight. They and ε are means over polarisations. The film is free-standing and has that mean ε, and the sunlight is AM1.5G. The sphere is far smaller than the wavelength, and a value for a range is a mean over photon energy.", "r²SCAN misplaces the f levels of La, so the transitions from or to them are unreliable.", "The lowest plasmon is taken as the first energy at which ε₁ rises through zero with an ε₂ under 2, or under 5 if that zero is sharp. The strongest peak of energy loss can lie far higher. Over 8 eV ε₁ often grazes zero, so the plasmon can be many eV wide, and another zero could have counted. Its energy hasn't been tested against measurement."], "values": {"unscreened_plasma_energy_of_free_electrons_eV": 3.3, "least_unscreened_plasma_energy_over_polarisations_eV": 3.09, "polarisation_of_plasmon_and_onset": "along a", "lowest_plasmon_eV": 14.9, "interband_onset_eV": null, "reflectance_percent": {"450 nm": 38, "550 nm": 40, "633 nm": 45, "650 nm": 45}, "permittivity_at_633_nm": {"ε1": 0.72, "ε2": 12}, "interband_ε2": {"0.5 eV": 50, "0.75 eV": 39, "1 eV": 25, "1.25 eV": 18, "1.5 eV": 16, "2 eV": 12, "3 eV": 8.0, "5 eV": 6.6}, "colour_CIELAB": {"L*": 70, "a*": 5, "b*": 5, "C*": 7}, "sunlight_absorbed_by_an_opaque_piece_percent": 49, "daylight_through_a_10_nm_film_percent": 40, "width_of_hyperbolic_range_eV": 0.0, "absorption_of_a_small_sphere_in_water_um2_per_um3": {"400 to 700 nm": 21, "700 to 1350 nm": 8.2}, "mean_interband_ε2_from_800_to_2500_nm": 28}, "structure": {"cell": {"a": 3.637, "b": 11.182, "c": 6.744}, "sites": [["La", "4c", 0, 0.4589, 0.25], ["Ni", "8f", 0, 0.1762, 0.0563], ["P", "4c", 0, 0.7306, 0.25], ["N", "4a", 0, 0, 0]], "relaxed_in": "r²SCAN", "starting_structure": "a calculated one from the Alexandria database"}, "ground_state": {"method": "r²SCAN", "program": "dft", "energy_above_hull_meV_per_atom": 101, "magnetic_order": "none"}, "notes_on_the_results": {"notes": ["The free electrons' plasma energy is 3.30 eV (3.5 along a, 3.1 along b and 3.3 along c). The plasmon is given for light polarised along a, where the crystal conducts best. That polarisation's ε₁ first rises through zero at 1.83 eV, but with an ε₂ of 12 that is too damped to count as a plasmon. The lowest zero that is sharp, or has little loss, is the plasmon at 14.90 eV.", "Up to 8 eV, the mean ε₂ of the transitions between bands has a local peak of 7.0 at 5.2 eV. For light polarised along a, the ε₂ of the transitions between bands is already over 1 at 0.3 eV, the lowest energy that is looked at, so no onset is given. A clear window, in which it stays under 1 just above the plasmon, is looked for only where the plasmon lies under 5 eV.", "At 633 nm, by axis, ε is 0.78 + 12i along a, −2.1 + 7.1i along b and 3.5 + 15i along c.", "Between 0.5 and 5 eV, a small sphere of it in water absorbs with its most prominent peak at 3.84 eV, where its cross-section for each volume is 43 μm² per μm³ and ε is 0.01 + 6.6i for the polarisation that absorbs most. The sphere's plasmon needs ε₁ near −3.5 and a small ε₂.", "From 1.43 eV to 2.23 eV, ε₁ is negative for one polarisation and positive for another, and that is the widest of several such stretches. But to count as hyperbolic it has to be larger in size than ε₂ in both, and no such range is 0.05 eV wide. Within that stretch it comes nearest at 1.96 eV, where ε is 0.78 + 12i along a, −2.1 + 7.1i along b and 3.5 + 15i along c."]}, "run_times": {"this_property": ["r²SCAN single point with independent-particle optics (10 atoms, 432 k-points, 216-point k-mesh for the optics, 146 bands, k·p interpolation between the k-points): 2.6 min on 4 vCPUs (Intel Xeon)."]}}